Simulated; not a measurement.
{"formula": "Ce2MnO2Te2", "space_group": "C2/m", "property": "effective masses", "method": {"name": "r²SCAN without spin–orbit coupling or phonons, as the bare bands' conductivity masses, averaged over each edge's carriers at 300 K", "program": "The DFT code and BoltzTraP2 26.3.1", "known_error": "We have no test on magnets or on bands as narrow as its holes', whose masses depend strongly on the functional, and whose real carriers often hop as small polarons."}, "notes": ["A carrier's mass is the harmonic mean over directions.", "The distance to the next band is the least at one k-point, among the states within 0.1 eV of the edge.", "The masses are averaged over magnetic domains.", "Spin–orbit coupling on its heavy atoms can change the masses markedly.", "The moments are held in their order, which a real crystal may have lost at 300 K. Another order, even of nearly the same energy, can halve or double a heavy mass.", "Values are capped at 50 mₑ. A heavier mass is only rough, and the interpolation's noise can make it far too light.", "The remaining notes are on the crystal's structure and ground state.", "r²SCAN leaves the 4f electron of trivalent Ce at the Fermi level, which can make an insulator a metal. A partly filled 4f shell has several states in r²SCAN, and a calculation can end in one that is up to 0.1 eV per atom above the lowest.", "Beside the open 4f shell of trivalent Ce, Eu or Yb, the gap in r²SCAN usually opens at the 4f levels, and was 4 to 8 times too narrow in our tests on five oxides.", "r²SCAN can choose the wrong magnetic order, or give one to a crystal that really has none."], "caution": "Some of these results are doubtful; see the notes after them.", "structure": {"cell": {"a": 11.856, "b": 4.071, "c": 7.671, "beta": 122.54}, "sites": [["Ce", "4i", 0.1944, 0, 0.7673], ["Mn", "2a", 0, 0, 0], ["O", "4i", 0.1961, 0, 0.0748], ["Te", "4i", 0.4366, 0, 0.6757]], "relaxed_in": "r²SCAN", "starting_structure": "a calculated one from the Alexandria database"}, "values": {"electron_mass_mₑ": 1.3, "electron_masses_by_direction_mₑ": {"along b": 0.65, "at 3° from the normal to the ab plane": 1.9, "at 3° from a": 3.2}, "electron_density_of_states_mass_mₑ": 1.3, "effective_density_of_conduction_states_at_300_K_per_cm3": 3.8e+19, "distance_to_the_next_conduction_band_of_its_spin_eV": 0.14, "hole_mass_mₑ": 28, "hole_masses_by_direction_mₑ": {"at 24° from the normal to the ab plane": 14, "at 2° from [10−1]": "over 50", "along b": "over 50"}, "hole_density_of_states_mass_mₑ": 17, "effective_density_of_valence_states_at_300_K_per_cm3": 1.7e+21, "distance_to_the_next_valence_band_of_its_spin_eV": 0.0}, "ground_state": {"method": "r²SCAN", "program": "dft", "energy_above_hull_meV_per_atom": 44, "magnetic_order": "antiferromagnetic"}, "notes_on_the_results": {"notes": ["Holes: 14.2 mₑ at 24° from the normal to the ab plane, 51 at 2° from [10−1] and 54 along b, with a harmonic mean of 27.6. Their density-of-states mass, with all bands and valleys, is 16.7 mₑ. At the edge's own wavevector, the next band of its spin lies 0.09 eV lower. Among the states within 0.1 eV of the edge, that vertical distance falls to zero.", "HSE06 puts a band edge in another valley, so the masses may differ from these.", "The gap of these bands, 0.67 eV, is well under HSE06's, 2.00, but HSE06 can overstate the gaps of such compounds, so either may be the nearer.", "The conduction band may be cerium's 4f, which r²SCAN misplaces.", "The magnetic cell is twice as large as the crystal's primitive cell. That folds the bands, so the next band can be the same one, brought from another wavevector."]}, "run_times": {"this_property": ["r²SCAN single point with band energies, 5 runs (14 atoms, 120 k-points, spin-polarised): from 53 s (bands at 320 k-points) to 1.9 min (bands at 261 k-points) on 16 vCPUs, summing to 6.2 min.", "BoltzTraP2, band interpolation and Boltzmann transport (14 atoms, 18 bands, 529 irreducible k-points): 12 s on 4 vCPUs (AMD EPYC).", "Together these used 1.7 vCPU-hours."]}}